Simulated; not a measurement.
{"formula": "Tl2MnCl5", "space_group": "Cm", "property": "magnetic ground state among collinear orders", "method": {"name": "r²SCAN+U+rVV10 (U = 1.7 eV on Mn)", "program": "dft", "known_error": "On oxides and halides with a U in our tests, it told rightly whether a magnet has a net moment or is an antiferromagnet in 158 of 184, missed measured ordered moments by 0.3 μB on average, and gave an order to 10 of 11 that really have none. Its competing phases and elements may have used any of our builds. Put on one zero, their energies agreed within 0.13 meV per atom in nine of ten, but about one magnetic run in fifty ended in another state."}, "notes": ["The moments are spins alone, and a site's is that within a sphere whose radius is about 0.4 of its atom's shortest bond.", "A label such as Cl1 counts that element's sites, in the structure's order.", "The values with spin–orbit coupling rest on a further run, with no atom moved and the spins started along c. All the others leave it out.", "In our tests on five chlorides and bromides, the gap in r²SCAN with a U was up to 1.5 eV too narrow."], "caution": "Some of these results are doubtful; see the notes after them.", "structure": {"cell": {"a": 11.389, "b": 6.974, "c": 7.134, "beta": 126.77}, "sites": [["Tl", "2a", 0, 0, 0], ["Tl", "2a", 0.4974, 0, 0.4594], ["Mn", "2a", 0.2282, 0, 0.702], ["Cl", "2a", 0.9729, 0, 0.4181], ["Cl", "4b", 0.2458, 0.2305, 0.9476], ["Cl", "4b", 0.2828, 0.2299, 0.5347]], "relaxed_in": "r²SCAN+U+rVV10 (U = 1.7 eV on Mn)", "starting_structure": "a calculated one from the Alexandria database"}, "values": {"magnetic_order": "ferromagnetic", "kind_of_order_is_decided_in_this_method": true, "net_moment_μB_per_formula_unit": 4.0, "magnetisation_T": 0.21, "site_moments_μB": {"Mn": 3.71, "Cl1": 0.06, "Cl2": -0.04, "Cl3": -0.04}, "with_spin_orbit": {"sizes_of_spin_moments_μB": {"Mn": 3.71}, "net_spin_moment_μB_per_formula_unit": 4.0}, "without_it_on_the_same_k_points": {"sizes_of_spin_moments_μB": {"Mn": 3.71}, "net_spin_moment_μB_per_formula_unit": 4.0}, "list_of_orders": [{"order": "parallel spins", "energy_meV_per_magnetic_atom": 0}, {"order": "spins opposed in 1/4 of the Mn–Mn pairs at 6.77 Å and 1/4 at 7.00 Å", "energy_meV_per_magnetic_atom": 4.9}, {"order": "spins opposed in half of the Mn–Mn pairs at 6.77 Å and half at 7.00 Å", "energy_meV_per_magnetic_atom": 9.7}, {"order": "spins opposed in half of the Mn–Mn pairs at 6.77 Å and all at 7.00 Å", "energy_meV_per_magnetic_atom": 10.0}, {"order": "spins opposed in all of the Mn–Mn pairs at 6.77 Å and none at 7.00 Å", "energy_meV_per_magnetic_atom": 19.2}]}, "ground_state": {"method": "r²SCAN+U+rVV10", "program": "dft", "energy_above_hull_meV_per_atom": 81}, "notes_on_the_results": {"notes": ["By their coarse meshes of k-points, the list's energies can be several meV off.", "The crystal's relaxation began in space group I4mm with 8 atoms in the primitive cell, and didn't keep that symmetry.", "This is the lowest state found from five collinear starts. The list's distances and energies, per Mn, are from rougher runs with fewer k-points, on the structure to which parallel spins first relaxed. With the two compared states relaxed and with the full k-points, the best other state of short period (spins opposed in half of the pairs at 6.77 Å and half at 7.00 Å) lies 6.7 meV per Mn higher. An order that turns over less often, as with two layers up and two down, or unevenly, as with one spin in four, lies closer to parallel spins, at +3.4 meV per Mn with the full k-points, but isn't counted as the best other state.", "Parallel spins gain 6.5 meV per Mn by a distortion that changes the crystal's symmetry, to which an opposed order led, and the comparison allows for that.", "The electrons with a U may settle in several states, and this is the lowest that a search found in this cell."]}}